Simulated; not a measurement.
{"material": "Pt₃Sn(111) on ZrSiO₄(100) (zircon structure)", "family": "metal films on oxides and halides", "design": {"metal": "Pt3Sn(111)", "substrate": "ZrSiO4(100)"}, "interface": "Pt₃Sn(111) on ZrSiO₄(100) (zircon structure)", "metal_structure": "L1₂", "model": "A clean film on a clean face, at 0 K. It is strained to a common cell with at least six of its atoms to a layer, and never to a smaller one or a multiple of that, even where the two lattices match, so it usually meets the face at many different sites. The work of adhesion is the work to part them, or twice the metal's surface energy if that is less. The contact angle follows from it by the Young–Dupré equation.", "method": "r²SCAN+rVV10 with PAW at 450 eV, in the DFT code. The learned potential PET-MAD searched for the face's reconstruction and the film's placing, and DFT relaxed the lowest that it found, with the ceramic's lower half held and the film's outer layers rigid. There is no dipole correction. Each material's crystal and surface energy, and an insulator's band edges, were calculated once beforehand, and aren't among this design's timed runs.", "check_against_measurements": {"summary": "The work of adhesion was compared with published wetting, mostly read at second hand (Harding 1970, Ogino 1973, Li 1992, Gladkikh 2015, and others). Nearly all is of liquid drops, whose works were divided by 0.78, the median ratio of the liquids' measured tensions to the calculated surface energies. On 46 pairs, changes were 0.73 J/m² off, against 0.84 for predicting none, but changes of substrate alone were no better than predicting none, and Fe, Co and Ni on silica came out about 1 J/m² too low. So the least change is supported only for a change of metal. A single contact angle, fitted to all pairs, does better, at 0.60. Pairs that reacted in the laboratory were left out, though some are allowed here, such as Ti on MgO. The angle was not scored, and the height and the barrier are unchecked. Three pairs that were found later, on Y₂O₃ and BaTiO₃, were missed by 0.4 to 0.6 J/m², and leave those figures nearly as they are. Only 16 of the listed crystals were compared, so the rest are unchecked, as are films of Sb, Bi and compounds.", "properties": {"work of adhesion": {"bar": "missed, with an error in a change of 0.73 J/m² where at most 0.45 was allowed, and 73% of signs right where 80% were needed", "least_change_taken_as_resolved": "0.8 J/m²"}}, "failed": {"a work of adhesion's change between two substrates": "an error in a change of 0.68 J/m², against a bar of 0.45 and 0.60 for predicting no change"}}, "known_limit": "The work to part is the strained film's, while the metal's surface energy is the unstrained one. The contact angle, the cap on the work of adhesion and any interface energy therefore mix the two, and may be biased where the strain changes the film's area by over 5%, as it does in this cell. The size of that bias wasn't calculated.", "warnings": ["The film is perfectly ordered, and none of its elements is let gather at a face. Its contact angle is only formal."], "work_of_adhesion_J_per_m2": 0.79, "work_to_part_J_per_m2": 0.79, "work_to_part_before_sides_relax_J_per_m2": 1.28, "work_to_part_by_PET_MAD_J_per_m2": 0.34, "given_back_as_sides_relax_J_per_m2": {"film": 0.22, "ceramic": 0.27}, "contact_angle_degrees": 123, "metal_surface_energy_J_per_m2": 1.71, "ceramic_surface_energy_mean_of_both_faces_J_per_m2": 1.28, "first_layer_above_highest_ceramic_atom_angstrom": 2.0, "first_layer_to_nearest_ceramic_atom": {"Pt–O": {"least_angstrom": 2.2, "mean_angstrom": 2.8, "film_atoms": 12, "film_atoms_near_the_least": 5, "near_means_within_angstrom": 0.35}, "Pt–Zr": {"least_angstrom": 3.02, "mean_angstrom": 3.55, "film_atoms": 12, "film_atoms_near_the_least": 6, "near_means_within_angstrom": 0.35}, "Pt–Si": {"least_angstrom": 3.39, "mean_angstrom": 3.68, "film_atoms": 12, "film_atoms_near_the_least": 5, "near_means_within_angstrom": 0.35}, "Sn–O": {"least_angstrom": 2.1, "mean_angstrom": 2.8, "film_atoms": 4, "film_atoms_near_the_least": 1, "near_means_within_angstrom": 0.35}, "Sn–Zr": {"least_angstrom": 3.49, "mean_angstrom": 3.73, "film_atoms": 4, "film_atoms_near_the_least": 3, "near_means_within_angstrom": 0.35}, "Sn–Si": {"least_angstrom": 3.36, "mean_angstrom": 3.61, "film_atoms": 4, "film_atoms_near_the_least": 2, "near_means_within_angstrom": 0.35}}, "in_the_top_angstrom_of_a_cell_of_the_bare_face": "2 O", "area_angstrom2": 118.6, "film_principal_strains": [0.055, 0.0091], "angle_as_laid_between_film_shortest_in_plane_bond_and_face_shortest_repeat_degrees": 0.0, "k_mesh": [4, 2, 1], "electron_barrier_with_HSE06_edges_eV": 2.59, "ceramic_HSE06_gap_on_its_mesh_eV": 6.51, "barrier_range_over_the_middle_atoms_eV": 0.47, "barrier_definition": "The bulk's HSE06 conduction edge, lined up on the electrostatic potential at the slab's middle atoms, less the slab's r²SCAN+rVV10 Fermi level. The range is the span of those atoms' line-ups. That span is between single sites of a thin, relaxed slab, and isn't the mean's error. In 173 test designs the innermost atoms alone moved the mean by at most about 0.25 eV.", "bulk_HSE06_and_r2SCAN_edges_seconds_on_16_CPUs": 24, "crystals": ["Pt₃Sn is indexed in Pm-3m, with a = 4.010 Å, as DFT relaxed it. It started from the Crystallography Open Database's entry 1523555, which PET-MAD relaxed first."], "structure_relaxed_by_PET_MAD": {"cell_angstrom": [[5.982, 0.0, 0.0], [0.0, 19.822, 0.0], [0.0, 0.0, 28.832]], "elements": ["O", "O", "O", "O", "O", "O", "Zr", "Zr", "Zr", "Si", "Si", "Si", "O", "O", "O", "O", "O", "O", "Zr", "Zr", "Zr", "Si", "Si", "Si", "O", "O", "O", "O", "O", "O", "O", "O", "O", "O", "O", "O", "O", "O", "O", "O", "O", "O", "Zr", "Zr", "Zr", "Si", "Si", "Si", "O", "O", "O", "O", "O", "O", "Zr", "Zr", "Zr", "Si", "Si", "Si", "O", "O", "O", "O", "O", "O", "O", "O", "O", "O", "O", "O", "O", "O", "O", "O", "O", "O", "Zr", "Zr", "Zr", "Si", "Si", "Si", "O", "O", "O", "O", "O", "O", "Zr", "Zr", "Zr", "Si", "Si", "Si", "O", "O", "O", "O", "O", "O", "O", "O", "O", "O", "O", "O", "Pt", "Pt", "Pt", "Pt", "Pt", "Pt", "Pt", "Pt", "Pt", "Pt", "Pt", "Pt", "Sn", "Sn", "Sn", "Sn", "Pt", "Pt", "Pt", "Pt", "Pt", "Pt", "Pt", "Pt", "Pt", "Pt", "Pt", "Pt", "Sn", "Sn", "Sn", "Sn", "Pt", "Pt", "Pt", "Pt", "Pt", "Pt", "Pt", "Pt", "Pt", "Pt", "Pt", "Pt", "Sn", "Sn", "Sn", "Sn", "Pt", "Pt", "Pt", "Pt", "Pt", "Pt", "Pt", "Pt", "Pt", "Pt", "Pt", "Pt", "Sn", "Sn", "Sn", "Sn"], "positions_angstrom": [[2.499, 1.65, 5.501], [2.499, 8.258, 5.501], [2.499, 14.865, 5.501], [3.483, 4.954, 5.5], [3.483, 11.562, 5.5], [3.483, 18.169, 5.5], [5.163, 4.954, 6.722], [5.163, 11.561, 6.722], [5.163, 18.168, 6.722], [3.704, 1.65, 6.563], [3.704, 8.258, 6.563], [3.704, 14.865, 6.563], [4.842, 2.841, 6.546], [4.842, 9.449, 6.546], [4.842, 16.056, 6.546], [4.843, 0.46, 6.547], [4.843, 7.068, 6.547], [4.843, 13.675, 6.547], [0.819, 1.65, 6.723], [0.819, 8.258, 6.723], [0.819, 14.865, 6.723], [2.278, 4.953, 6.563], [2.278, 11.56, 6.563], [2.278, 18.168, 6.563], [1.141, 6.144, 6.547], [1.141, 12.751, 6.547], [1.141, 19.358, 6.547], [1.14, 3.763, 6.546], [1.14, 10.371, 6.546], [1.14, 16.978, 6.546], [2.723, 1.651, 7.91], [2.723, 8.258, 7.91], [2.723, 14.866, 7.91], [3.261, 4.954, 7.909], [3.261, 11.562, 7.909], [3.261, 18.169, 7.909], [5.646, 4.955, 8.768], [5.646, 11.562, 8.768], [5.646, 18.17, 8.768], [0.336, 1.653, 8.768], [0.336, 8.26, 8.768], [0.336, 14.867, 8.768], [2.243, 1.652, 9.986], [2.243, 8.259, 9.986], [2.243, 14.866, 9.986], [0.748, 4.956, 9.986], [0.748, 11.563, 9.986], [0.748, 18.17, 9.986], [1.818, 6.174, 9.986], [1.818, 12.781, 9.986], [1.818, 19.389, 9.986], [1.818, 3.737, 9.986], [1.818, 10.345, 9.986], [1.818, 16.952, 9.986], [3.739, 4.956, 9.986], [3.739, 11.563, 9.986], [3.739, 18.17, 9.986], [5.235, 1.652, 9.986], [5.235, 8.259, 9.986], [5.235, 14.867, 9.986], [4.164, 2.87, 9.986], [4.164, 9.478, 9.986], [4.164, 16.085, 9.986], [4.164, 0.434, 9.986], [4.164, 7.041, 9.986], [4.164, 13.648, 9.986], [5.664, 4.947, 11.23], [5.664, 11.573, 11.23], [5.672, 18.172, 11.217], [0.323, 1.664, 11.23], [0.31, 8.258, 11.215], [0.321, 14.856, 11.232], [2.69, 1.684, 12.083], [2.641, 8.253, 12.053], [2.686, 14.829, 12.095], [3.292, 4.92, 12.098], [3.29, 11.604, 12.096], [3.327, 18.171, 12.058], [5.214, 4.968, 13.303], [5.212, 11.544, 13.304], [5.268, 18.169, 13.264], [3.759, 1.631, 13.315], [3.688, 8.256, 13.289], [3.76, 14.882, 13.321], [4.822, 2.867, 13.41], [4.778, 9.461, 13.264], [4.873, 16.069, 13.27], [4.875, 0.45, 13.261], [4.781, 7.053, 13.277], [4.823, 13.647, 13.412], [0.788, 1.637, 13.307], [0.682, 8.257, 13.255], [0.787, 14.879, 13.329], [2.236, 4.971, 13.345], [2.234, 11.541, 13.339], [2.313, 18.171, 13.325], [1.124, 6.164, 13.296], [1.164, 12.77, 13.425], [1.2, 19.366, 13.344], [1.165, 3.741, 13.406], [1.121, 10.348, 13.282], [1.201, 16.976, 13.347], [2.644, 1.531, 14.477], [2.533, 8.26, 14.428], [2.656, 14.993, 14.496], [3.359, 5.07, 14.503], [3.36, 11.426, 14.494], [3.49, 18.183, 14.446], [8.899, 0.833, 16.563], [6.026, 15.62, 16.422], [8.966, 10.797, 16.566], [5.978, 5.61, 16.411], [7.562, 3.328, 16.688], [4.712, 18.114, 16.392], [7.582, 13.284, 16.695], [5.35, 8.255, 16.236], [6.064, 0.921, 16.478], [8.986, 15.752, 16.542], [6.052, 10.932, 16.427], [9.095, 5.815, 16.566], [4.664, 3.235, 16.573], [7.446, 18.183, 16.555], [4.693, 13.273, 16.574], [7.933, 8.299, 16.507], [6.07, 2.474, 18.85], [9.046, 17.396, 18.726], [6.076, 12.401, 18.844], [9.17, 7.526, 18.737], [4.626, 4.995, 18.805], [7.56, 0.032, 18.806], [4.564, 14.929, 18.793], [7.594, 9.971, 18.776], [9.125, 2.525, 18.816], [6.001, 17.426, 18.753], [9.141, 12.439, 18.819], [6.119, 7.449, 18.777], [7.592, 5.073, 18.732], [4.526, 0.031, 18.639], [7.526, 14.985, 18.757], [4.651, 9.914, 18.602], [9.094, 4.213, 21.017], [6.103, 19.08, 21.017], [9.094, 14.124, 21.017], [6.103, 9.169, 21.017], [4.607, 1.736, 21.017], [7.598, 16.602, 21.017], [4.607, 11.647, 21.017], [7.598, 6.691, 21.017], [6.103, 4.213, 21.017], [9.094, 19.08, 21.017], [6.103, 14.124, 21.017], [9.094, 9.169, 21.017], [7.599, 1.736, 21.017], [4.607, 16.602, 21.017], [7.599, 11.647, 21.017], [4.607, 6.691, 21.017], [9.094, 0.91, 23.332], [6.103, 15.776, 23.332], [9.094, 10.821, 23.332], [6.103, 5.865, 23.332], [7.598, 3.388, 23.332], [4.607, 18.254, 23.332], [7.598, 13.298, 23.332], [4.607, 8.343, 23.332], [6.103, 0.91, 23.332], [9.094, 15.776, 23.332], [6.103, 10.821, 23.332], [9.094, 5.865, 23.332], [4.607, 3.388, 23.332], [7.598, 18.254, 23.332], [4.607, 13.298, 23.332], [7.598, 8.343, 23.332]]}, "structure_relaxed_by_DFT": {"cell_angstrom": [[5.982, 0.0, 0.0], [0.0, 19.822, 0.0], [0.0, 0.0, 28.832]], "elements": ["O", "O", "O", "O", "O", "O", "Zr", "Zr", "Zr", "Si", "Si", "Si", "O", "O", "O", "O", "O", "O", "Zr", "Zr", "Zr", "Si", "Si", "Si", "O", "O", "O", "O", "O", "O", "O", "O", "O", "O", "O", "O", "O", "O", "O", "O", "O", "O", "Zr", "Zr", "Zr", "Si", "Si", "Si", "O", "O", "O", "O", "O", "O", "Zr", "Zr", "Zr", "Si", "Si", "Si", "O", "O", "O", "O", "O", "O", "O", "O", "O", "O", "O", "O", "O", "O", "O", "O", "O", "O", "Zr", "Zr", "Zr", "Si", "Si", "Si", "O", "O", "O", "O", "O", "O", "Zr", "Zr", "Zr", "Si", "Si", "Si", "O", "O", "O", "O", "O", "O", "O", "O", "O", "O", "O", "O", "Pt", "Pt", "Pt", "Pt", "Pt", "Pt", "Pt", "Pt", "Pt", "Pt", "Pt", "Pt", "Sn", "Sn", "Sn", "Sn", "Pt", "Pt", "Pt", "Pt", "Pt", "Pt", "Pt", "Pt", "Pt", "Pt", "Pt", "Pt", "Sn", "Sn", "Sn", "Sn", "Pt", "Pt", "Pt", "Pt", "Pt", "Pt", "Pt", "Pt", "Pt", "Pt", "Pt", "Pt", "Sn", "Sn", "Sn", "Sn", "Pt", "Pt", "Pt", "Pt", "Pt", "Pt", "Pt", "Pt", "Pt", "Pt", "Pt", "Pt", "Sn", "Sn", "Sn", "Sn"], "positions_angstrom": [[2.499, 1.65, 5.501], [2.499, 8.258, 5.501], [2.499, 14.865, 5.501], [3.483, 4.954, 5.5], [3.483, 11.562, 5.5], [3.483, 18.169, 5.5], [5.163, 4.954, 6.722], [5.163, 11.561, 6.722], [5.163, 18.168, 6.722], [3.704, 1.65, 6.563], [3.704, 8.258, 6.563], [3.704, 14.865, 6.563], [4.842, 2.841, 6.546], [4.842, 9.449, 6.546], [4.842, 16.056, 6.546], [4.843, 0.46, 6.547], [4.843, 7.068, 6.547], [4.843, 13.675, 6.547], [0.819, 1.65, 6.723], [0.819, 8.258, 6.723], [0.819, 14.865, 6.723], [2.278, 4.953, 6.563], [2.278, 11.56, 6.563], [2.278, 18.168, 6.563], [1.141, 6.144, 6.547], [1.141, 12.751, 6.547], [1.141, 19.358, 6.547], [1.14, 3.763, 6.546], [1.14, 10.371, 6.546], [1.14, 16.978, 6.546], [2.723, 1.651, 7.91], [2.723, 8.258, 7.91], [2.723, 14.866, 7.91], [3.261, 4.954, 7.909], [3.261, 11.562, 7.909], [3.261, 18.169, 7.909], [5.646, 4.955, 8.768], [5.646, 11.562, 8.768], [5.646, 18.17, 8.768], [0.336, 1.653, 8.768], [0.336, 8.26, 8.768], [0.336, 14.867, 8.768], [2.243, 1.652, 9.986], [2.243, 8.259, 9.986], [2.243, 14.866, 9.986], [0.748, 4.956, 9.986], [0.748, 11.563, 9.986], [0.748, 18.17, 9.986], [1.818, 6.174, 9.986], [1.818, 12.781, 9.986], [1.818, 19.389, 9.986], [1.818, 3.737, 9.986], [1.818, 10.345, 9.986], [1.818, 16.952, 9.986], [3.739, 4.956, 9.986], [3.739, 11.563, 9.986], [3.739, 18.17, 9.986], [5.235, 1.652, 9.986], [5.235, 8.259, 9.986], [5.235, 14.867, 9.986], [4.164, 2.87, 9.986], [4.164, 9.478, 9.986], [4.164, 16.085, 9.986], [4.164, 0.434, 9.986], [4.164, 7.041, 9.986], [4.164, 13.648, 9.986], [5.657, 4.938, 11.214], [5.658, 11.585, 11.213], [5.659, 18.167, 11.199], [0.329, 1.666, 11.214], [0.323, 8.254, 11.195], [0.328, 14.857, 11.219], [2.693, 1.695, 12.057], [2.647, 8.248, 12.015], [2.693, 14.829, 12.076], [3.292, 4.906, 12.07], [3.295, 11.623, 12.064], [3.315, 18.16, 12.031], [5.213, 4.982, 13.304], [5.216, 11.525, 13.311], [5.25, 18.175, 13.247], [3.756, 1.628, 13.292], [3.712, 8.254, 13.228], [3.766, 14.886, 13.303], [4.817, 2.865, 13.428], [4.788, 9.466, 13.176], [4.873, 16.076, 13.242], [4.868, 0.446, 13.21], [4.792, 7.045, 13.203], [4.826, 13.65, 13.432], [0.786, 1.635, 13.31], [0.697, 8.261, 13.261], [0.792, 14.88, 13.336], [2.235, 4.971, 13.314], [2.237, 11.544, 13.302], [2.3, 18.174, 13.294], [1.131, 6.167, 13.259], [1.17, 12.775, 13.414], [1.186, 19.364, 13.297], [1.167, 3.738, 13.399], [1.135, 10.347, 13.227], [1.194, 16.977, 13.33], [2.631, 1.497, 14.444], [2.576, 8.257, 14.378], [2.656, 15.009, 14.474], [3.366, 5.087, 14.466], [3.365, 11.412, 14.454], [3.478, 18.207, 14.415], [8.898, 0.825, 16.541], [6.039, 15.592, 16.396], [8.952, 10.835, 16.535], [5.985, 5.619, 16.368], [7.586, 3.33, 16.678], [4.743, 18.076, 16.336], [7.604, 13.322, 16.69], [5.6, 8.304, 16.078], [6.056, 0.939, 16.424], [9.008, 15.773, 16.5], [6.057, 10.967, 16.356], [9.138, 5.75, 16.56], [4.674, 3.247, 16.556], [7.463, 18.2, 16.549], [4.669, 13.267, 16.566], [8.132, 8.287, 16.435], [6.078, 2.456, 18.81], [9.058, 17.419, 18.676], [6.1, 12.368, 18.804], [9.174, 7.527, 18.738], [4.642, 5.005, 18.782], [7.53, 0.029, 18.777], [4.566, 14.946, 18.764], [7.577, 9.937, 18.726], [9.126, 2.516, 18.768], [5.994, 17.412, 18.711], [9.143, 12.419, 18.782], [6.1, 7.464, 18.732], [7.572, 5.088, 18.711], [4.531, 0.036, 18.618], [7.544, 14.98, 18.76], [4.659, 9.913, 18.554], [9.089, 4.209, 20.967], [6.098, 19.076, 20.967], [9.089, 14.12, 20.967], [6.098, 9.164, 20.967], [4.602, 1.731, 20.967], [7.594, 16.598, 20.967], [4.602, 11.642, 20.967], [7.594, 6.687, 20.967], [6.098, 4.209, 20.967], [9.089, 19.076, 20.967], [6.098, 14.12, 20.967], [9.089, 9.164, 20.967], [7.594, 1.731, 20.967], [4.602, 16.598, 20.967], [7.594, 11.642, 20.967], [4.602, 6.687, 20.967], [9.089, 0.905, 23.282], [6.098, 15.772, 23.282], [9.089, 10.816, 23.282], [6.098, 5.861, 23.282], [7.594, 3.383, 23.282], [4.602, 18.25, 23.282], [7.594, 13.294, 23.282], [4.602, 8.338, 23.282], [6.098, 0.905, 23.282], [9.089, 15.772, 23.282], [6.098, 10.816, 23.282], [9.089, 5.861, 23.282], [4.602, 3.383, 23.282], [7.594, 18.25, 23.282], [4.602, 13.294, 23.282], [7.594, 8.338, 23.282]]}, "run_times": ["search of a film's placings with PET-MAD (172 atoms): 177 s on 16 vCPUs (AMD EPYC).", "r²SCAN+rVV10 relaxation of a slab, 5 runs (64 to 172 atoms): 51 to 900 s each on 16 vCPUs (AMD EPYC, Intel Xeon).", "r²SCAN+rVV10 levels of a slab (172 atoms): 173 s on 16 vCPUs (AMD EPYC)."]}